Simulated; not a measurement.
{"formula": "RbVF3", "space_group": "Pm-3m", "property": "magnetocrystalline anisotropy and orbital moments", "method": {"name": "r²SCAN with spin–orbit coupling, by second variation with a local stand-in for r²SCAN's exchange–correlation kernel in the spins' response", "program": "dft", "known_error": "We haven't tested its orbital moments against measurements."}, "notes": ["In the calculated order, spins are opposed in all of the V–V pairs at 4.19 Å and in none at 5.92 Å. The real crystal's pattern can be another.", "Spin–orbit coupling is added to the collinear state by second variation. In r²SCAN the spin moments within atomic spheres are V ±2.27 μB. This calculation leaves out the U, so its moments and gap differ from the ground state's. Without spin–orbit coupling, and on a rough k-mesh, the gap is about 2.7 eV.", "The crystal and its order are cubic, so to second order in the coupling no direction is favoured. The fourth-order constant that is left isn't calculated.", "Orbital moments are means over a site's atoms, within atomic spheres, in second variation, and positive where parallel to the atom's spin.", "The finest k-mesh has 64 points, with 89 empty bands and a smearing of 0.05 eV.", "The remaining notes are on the crystal's structure and ground state.", "In our tests on five chlorides and bromides, the gap in r²SCAN with a U was up to 1.5 eV too narrow. We have tested no fluoride, whose gap may be several eV too narrow.", "r²SCAN+U can choose the wrong magnetic order, or give one to a crystal that really has none."], "values": {"anisotropy_constant_MJ_per_m3": null, "orbital_moments_μB": {"spins along a": {"V": -0.026}}}, "structure": {"cell": {"a": 4.188}, "sites": [["Rb", "1a", 0, 0, 0], ["V", "1b", 0.5, 0.5, 0.5], ["F", "3c", 0, 0.5, 0.5]], "relaxed_in": "r²SCAN+U (U = 1 eV on V)", "starting_structure": "a measured one from the Crystallography Open Database"}, "ground_state": {"method": "r²SCAN+U", "program": "dft", "energy_above_hull_meV_per_atom": 0, "magnetic_order": "antiferromagnetic"}, "run_times": {"this_property": ["r²SCAN single point with force-theorem magnetic anisotropy (10 atoms, 4×4×4 k-mesh, spin-polarised): 14 s on 4 vCPUs (AMD EPYC)."]}}